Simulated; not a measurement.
{"formula": "Y2SnN", "space_group": "P6_3/mmc", "property": "orbital make-up of the electronic states", "method": {"name": "r²SCAN, with Löwdin's projections of the states", "program": "our DFT code", "known_error": "In our tests on 61 crystals, our DFT code and VASP agreed within 0.05 eV on a centre and 1 point on a share nine times in ten, but another choice of orbitals often changes a share by 10 to 60% of itself, and typically moves a centre by 0.1 eV, or by 0.3 for an early metal's d and 0.7 for a metal's p."}, "notes": ["Our DFT code projects the states on free atoms' orbitals, made orthogonal by Löwdin's method, and our own script averages over energy, so counts and shares are approximate.", "A shell's centre is the mean energy of the middle 80% of its filled states, over all its element's atoms, and its marks are the means around their 10% and 90% points. Its count includes its share of the bonds, so a formally empty shell has one too.", "What a shell has below the lowest energy that is counted, as in the 2s bands of N, O and F, is left out, so its count can be short.", "Energies are from the Fermi level, and states are counted down to −12 eV, or −17 for Sn 5s. A shell may have gaps between its marks, so its centre is a mean and needn't be a level. Weight in a distant band can pull a mark far out, and the centre too.", "Densities of states are of both spins, and are converged to about 5%, except beside narrow peaks and in dips. Those at the Fermi level are averaged over about 0.1 eV, so beside a steep edge they take in its tail.", "The rest of the states lies in shells that aren't named, such as most elements' outer s, or in no orbital, as between the atoms. Most metals' empty p shells aren't projected on, so their neighbours' counts and shares take in part of that weight.", "The d shell of Y is wide enough to take in part of the neighbours' states, so its weight in the filled states and at the Fermi level can be too high.", "These states are calculated without spin–orbit coupling, which would split Sn 5p."], "values": {"filled_shells": {"Y 4d": {"electrons_per_atom": 1.8, "centre_eV": -2.59, "lower_mark_eV": -5.4, "upper_mark_eV": -0.4}, "Sn 5s": {"electrons_per_atom": 1.5, "centre_eV": -7.28, "lower_mark_eV": -9.0, "upper_mark_eV": -4.1}, "Sn 5p": {"electrons_per_atom": 2.8, "centre_eV": -2.28, "lower_mark_eV": -5.3, "upper_mark_eV": -1.0}, "N 2p": {"electrons_per_atom": 4.1, "centre_eV": -3.8, "lower_mark_eV": -4.6, "upper_mark_eV": -3.1}}, "states_at_the_fermi_level_per_eV_per_atom": 0.29, "mean_states_per_eV_per_atom_in_ranges_from_the_fermi_level": {"−1.5 to 0 eV": 0.29, "−0.3 to 0 eV": 0.29, "0 to 0.3 eV": 0.29, "0 to 1.5 eV": 0.41}, "shares_at_the_fermi_level_percent": {"Y 4d": 78, "Sn 5p": 15, "N 2p": 2, "Sn 5s": 1, "the rest": 4}, "states_at_the_fermi_level_per_eV_per_atom_of_its_element": {"Y 4d": 0.45, "Sn 5s": 0.015, "Sn 5p": 0.17, "N 2p": 0.026}}, "structure": {"cell": {"a": 3.546, "c": 15.278}, "sites": [["Y", "4f", "1/3", "2/3", 0.586], ["Sn", "2c", "1/3", "2/3", 0.25], ["N", "2a", 0, 0, 0]], "relaxed_in": "r²SCAN", "starting_structure": "a calculated one from the Alexandria database"}, "ground_state": {"method": "r²SCAN", "program": "our DFT code", "energy_above_hull_meV_per_atom": 102, "magnetic_order": "none"}, "notes_on_the_results": {"notes": ["Within 1.5 eV of the Fermi level the density of states, per eV and atom and averaged over about 0.1 eV, is highest (0.51) at −0.60 eV. Within 1.5 eV of the Fermi level it is lowest (0.16) at −1.20 eV."]}, "run_times": {"this_property": ["Our DFT code, r²SCAN single point with density of states (8 atoms, 432 k-points, 2,205-point k-mesh for the density of states): 10 s on 16 vCPUs (AMD EPYC)."]}}